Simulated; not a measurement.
{"formula": "FeP4", "space_group": "C2/c", "property": "refractive index and optical absorption", "method": {"name": "r²SCAN by independent particles, moved to HSE06's gap, without excitons, local fields, phonons or spin–orbit coupling", "program": "dft", "known_error": "In our tests on 54 crystals with direct gaps over 1.2 eV, it missed the refractive index measured below the gap by 3% on average, while Abbe numbers were about a quarter too high, and absorption near the edge was often only half the measured."}, "notes": ["The onsets share the error of HSE06's gap. In our tests on eight compounds of Cr, Fe, Co or Ni without moments, HSE06's gap was always wider than the measured one, by 0.5 to 2.3 eV, about as much as it lay above plain r²SCAN's.", "Coordinates of k are in the reciprocal axes of the conventional cell.", "The remaining notes are on the crystal's structure and ground state.", "The gap in r²SCAN is typically 20 to 30% too narrow, by our tests."], "caution": "Some of these results are doubtful; see the notes after them.", "values": {"refractive_index_at_long_wavelengths": 3.75, "electronic_permittivity": 14.0, "refractive_index_at_589_nm": 4.55, "refractive_index_at_589_nm_by_polarisation": {"along b": 4.36, "nearly perpendicular to the bc plane": 4.4, "at 6° from c": 4.88}, "birefringence_at_long_wavelengths": 0.152, "birefringence_at_589_nm": 0.52, "abbe_number": null, "onset_of_direct_absorption_at_1_per_μm_eV": 1.89, "onset_above_band_gap_eV": 0.17, "onset_of_direct_absorption_at_10_per_μm_eV": 2.18, "direct_absorption_at_589_nm_per_μm": 7.7, "efficiency_of_an_ideal_solar_cell_0.5_μm_thick_by_direct_absorption_percent": 22.7}, "structure": {"cell": {"a": 5.044, "b": 10.38, "c": 11.067, "beta": 91.23}, "sites": [["Fe", "4c", 0.25, 0.25, 0], ["Fe", "4e", 0, 0.576, 0.25], ["P", "8f", 0.0395, 0.407, 0.5498], ["P", "8f", 0.0605, 0.1032, 0.5241], ["P", "8f", 0.2009, 0.0721, 0.7161], ["P", "8f", 0.201, 0.2326, 0.2075]], "relaxed_in": "r²SCAN", "starting_structure": "a measured one from the Crystallography Open Database"}, "ground_state": {"method": "r²SCAN", "program": "dft", "energy_above_hull_meV_per_atom": 0, "magnetic_order": "none"}, "notes_on_the_results": {"notes": ["Every transition is moved up by 0.62 eV, which makes the least direct gap 1.85 eV, as in HSE06. The band gap in HSE06 is 1.73 eV, and without phonons nothing is absorbed between the two.", "The transition across r²SCAN's least direct gap, at the zone-boundary point k = (0, 1, 0), is weak: its Kane energy 2|p|²/m is 0.15 eV, as a mean over polarisations. The first transition at that point whose mean Kane energy is 1 eV or more lies 1.30 eV higher.", "Some polarisation reaches 1 per μm at 1.87 eV, and at 2.03 eV all of them do, a spread of 0.16 eV. The first polarisation lies nearly perpendicular to the ab plane and the last along a, 87° apart.", "Up to 9 eV, the mean ε₂, smoothed, has a peak of 24 at 4.8 eV.", "Light of 589 nm lies above the direct gap, so the index there is the real part of a complex one, which we haven't tested and which can change fast with the wavelength. The mean index rises by 0.0359 from 656 to 486 nm, for an Abbe number of 98.7, which doesn't count, since the crystal absorbs at or near those wavelengths.", "Sunlight (AM1.5G) offers 21.7 mA/cm² above the band gap of 1.73 eV, of which a film 500 nm thick on a mirror, with no reflection at its front, absorbs 17.3 by direct transitions. With only the radiative loss of a perfect absorber with that gap, a film's efficiency would be 22.7%.", "If this gap lies between the filled and the empty d levels of Fe, HSE06 may overstate it, since in pyrite it sets such levels over 1 eV farther apart than GW does (Zhang and Jiang, 2021, Front. Chem. 9, 747972). The onsets would then be too high, and the index too low."]}, "run_times": {"this_property": ["HSE06 single point with band energies (20 atoms, 75 k-points, bands at 8 k-points): 48 s on 16 vCPUs (AMD EPYC).", "r²SCAN single point with independent-particle optics, 2 runs (20 atoms, 75 k-points): 29 s (1 k-point for the optics, 47 empty bands) and 9.6 min (82 empty bands) on 4 vCPUs (AMD EPYC).", "Together these used 53 vCPU-minutes."]}}